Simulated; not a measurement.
{"formula": "Ba2TeSe2", "space_group": "I4/mmm", "property": "large polarons", "method": {"name": "r²SCAN+rVV10, by Fröhlich's model and Feynman's solution of it, from the band masses, the Born charges and the vibrations at Γ, with the response to a field in r²SCAN", "program": "dft", "known_error": "In our tests on six simple semiconductors and halides, the electrons' coupling lay within 20% of the value that follows from measurements in five (listed by Devreese, arXiv:cond-mat/0004497) and was half of it in CuCl (whose measured phonon we took from memory), and holes, edges of d or f bands and compounds of Pb, Bi or Po weren't tested."}, "notes": ["Spin–orbit coupling is left out. Where an edge is made of the levels of Te or Se, other than s levels, it can change that carrier's mass severalfold, and the other values change with the mass.", "Masses are in electron masses, at the polar phonons' energy from each band edge, and α is the Fröhlich coupling. The model leaves out short-range forces, which can trap a carrier whatever its α.", "Here k is in the reciprocal vectors of the cell that is given.", "The remaining notes are on the crystal's structure and ground state.", "The gap in r²SCAN+rVV10 is typically 20 to 30% too narrow, by our tests."], "values": {"electron_frohlich_coupling": 1.76, "electron_polaron_binding_meV": 36, "electron_polaron_mass_m_e": 0.58, "hole_frohlich_coupling": 2.12, "hole_polaron_binding_meV": 45, "hole_polaron_mass_m_e": 1.1, "mean_longitudinal_polar_phonon_meV": 20}, "structure": {"cell": {"a": 4.527, "c": 16.624}, "sites": [["Ba", "4e", 0, 0, 0.3676], ["Te", "2a", 0, 0, 0], ["Se", "4e", 0, 0, 0.1709]], "relaxed_in": "r²SCAN+rVV10", "starting_structure": "a calculated one from the Alexandria database"}, "ground_state": {"method": "r²SCAN+rVV10", "program": "dft", "energy_above_hull_meV_per_atom": 30, "magnetic_order": "none"}, "notes_on_the_results": {"notes": ["ε∞ is 6.67 and ε₀ is 17.1, and 1/ε∞ − 1/ε₀, as a mean over directions, is 0.0921. The longitudinal polar modes that screen most lie at about 22 meV.", "Electrons, at the zone-boundary point k = (0, 0, 1): the conductivity mass is 0.37, and α uses ⟨√m⟩² = 0.50. Summed over the polar modes, α is 1.76, and with a mean phonon of 20 meV the length √(ħ/2mω) is 19.6 Å. The polaron is bound by 36.0 meV, and its mass is 0.58. With the band's anisotropy, the coupling is taken to add to the polaron's mass as α = 2.24 would in a round band. By direction and band, the masses run from about 0.14 to 1.4 or more, so one mass stands for them only roughly.", "Holes, at a point near k = (0.4, 0, 0): the conductivity mass is 0.63, and α uses ⟨√m⟩² = 0.81. Summed over the polar modes, α is 2.12, and with a mean phonon of 20 meV the length √(ħ/2mω) is 15.2 Å. The polaron is bound by 44.5 meV, and its mass is 1.1. With the band's anisotropy, the coupling is taken to add to the polaron's mass as α = 2.86 would in a round band. By direction and band, the masses run from about 0.27 to 1.9 or more, so one mass stands for them only roughly. At 0.23 Å⁻¹ from this edge the band is still within 0.04 eV of it, where even the heaviest fitted mass would put it 0.11 eV away. So the band is flatter along that way than the model takes it to be, or has another valley there, and these carriers' values are rough. Another valley at Γ, 0.08 eV further from the gap, is left out."]}, "run_times": {"this_property": ["r²SCAN+rVV10 finite-difference Γ-point phonons with their ground state (5 atoms, 100 k-points): 19 s on 16 vCPUs (Intel Xeon).", "r²SCAN DFPT permittivity and Born charges with their ground state (5 atoms, 100 k-points, 600-point k-mesh for the density and further k-points of its own for the field's response): 64 s on 4 vCPUs (AMD EPYC).", "r²SCAN+rVV10 single point with band energies, 5 runs (5 atoms, 75 k-points): from 4 s (bands at 3 k-points) to 11 s (bands at 99 k-points) on 4 vCPUs (Intel Xeon), summing to 33 s.", "Together these used 12 vCPU-minutes."]}}